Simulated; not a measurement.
{"material": "amorphous Al₀.₆Si₀.₄O₀.₃₈N₀.₈₈ on GaSb", "family": "amorphous insulators on silicon, germanium and other cubic channels", "design": {"channel": "GaSb", "host": "Al", "guest": "Si", "share": 0.4, "nitrogen": 0.7}, "what": "one periodic stack of amorphous Al₀.₆Si₀.₄O₀.₃₈N₀.₈₈ and GaSb(001), with two interfaces", "formula": "Al54Ga48N86O36Sb40Si36", "method": "A stack is periodic, with two abrupt interfaces on GaSb(001), and has no native oxide, interlayer, hydrogen or fixed charge. Both of the channel's faces end in Ga. The insulator has just enough extra anions to take the electrons of the faces' cut bonds. The insulator was melted and quenched between the faces by the learned potential PET-MAD, with every mass set to 25 u, under restraints that keep the channel whole, its back bonds free of anions, the anions apart and the film unpolarised. Then r²SCAN relaxed it for up to about eight steps at one k-point, with the channel's inner planes held, and lined up the two sides by the potentials at their atoms. The insulator's edges are medians over 6 cells of the glass alone, which PET-MAD quenched and r²SCAN relaxed. They are from PBE0 with 1/ε∞ of exact exchange, in one snapshot of PET-MAD's zero-point and 300 K vibrations. The channel's edges are HSE06's at r²SCAN's lattice, with the valence edge raised as spin–orbit coupling raises r²SCAN's. The code is our DFT code, but for the channel's lattice and spin–orbit shift and the glass's ε∞, which are VASP's.", "check_against_measurements": {"summary": "This method failed its check, against internal photoemission from one group on 12 channels and photoemission from seven groups on silicon. Between channels, a change in the insulator's conduction edge over the channel's valence edge was 0.68 eV off (root mean square), where 0.5 was allowed and predicting no change gives 0.70. A change of insulator was 0.69 eV off for electrons, against 0.64, and 0.87 for holes, against 0.92. Without silica, both were about twice as far off as predicting no change. Against internal photoemission, the conduction edges of insulators other than silica lay 0.5 eV too low on silicon, on average, and 0.5 eV too high on germanium. Barriers for holes were 0.7 eV too high on average, and Al₂O₃'s and HfO₂'s on silicon 0.9 to 2.3 eV too high. Nine of the alloy channels weren't compared, SiGe among them. The channel's gap, which the barrier for electrons subtracts, is unchecked, as are the density, the permittivity and the bonds.", "properties": {}}, "caveats": ["The potential feels no long-range field, and it sets where the ions near the interface end up, and so the interface's dipole. Melting eight pairs again in r²SCAN moved their mean barriers by up to 0.7 eV, and the standard errors leave that out.", "A stack has a gap if r²SCAN gives it over 0.3 eV at its one k-point. The others are averaged in, and the mean is unsound if they are the majority.", "By our own rule, a cell is partly crystallised if its cations' strongest Bragg peak is over half a perfect crystal's. Glassy ones have 0.15 to 0.4 of it, and some lie between.", "The hybrid's gaps of these glasses can miss those of real films by about 2 eV either way. Silica's is 9.9 eV against a measured 8.9 (Afanas'ev and Stesmans, 2000)."], "this_stack": {"electron_barrier_ev": 1.609, "hole_barrier_ev": 2.842, "r2scan_gap_at_one_k_point_ev": 0.876}, "mean_of_all_stacks": {"electron_barrier_ev": 2.067, "hole_barrier_ev": 2.385, "percent_with_a_gap": 70.0}, "partly_crystallised": false, "strongest_bragg_peak_of_the_cations": 0.134, "mean_atom_of_the_channel_faces": {"bonds_to_insulator_anions": 1.875, "bonds_to_insulator_cations": 0.438, "bonds_along_the_face": 0.0, "share_with_under_four_bonds": 0.188}, "largest_force_left_ev_angstrom": 0.336, "quench_ps": 13.8, "structure_from_learned_potential": {"lattice_angstrom": [[12.272, 0.0, 0.0], [0.0, 12.272, 0.0], [0.0, 0.0, 33.547]], "sites_fractional": [["Ga", 0.9764, 0.0082, 0.4657], ["Ga", 0.2707, 0.2296, 0.4468], ["Ga", 0.088, 0.4967, 0.4703], ["Ga", 0.2345, 0.7392, 0.4607], ["Ga", 0.5337, 0.0239, 0.4624], ["Ga", 0.7106, 0.2306, 0.4486], ["Ga", 0.4767, 0.4415, 0.4748], ["Ga", 0.7925, 0.7876, 0.4613], ["Sb", 0.1314, 0.3661, 0.4092], ["Sb", 0.3929, 0.1042, 0.4053], ["Sb", 0.121, 0.8875, 0.4159], ["Sb", 0.3768, 0.61, 0.4215], ["Sb", 0.6136, 0.39, 0.4128], ["Sb", 0.8631, 0.1167, 0.4099], ["Sb", 0.6309, 0.8749, 0.4157], ["Sb", 0.8885, 0.6219, 0.4181], ["Ga", 0.9946, 0.2461, 0.3663], ["Ga", 0.2453, 0.9927, 0.3649], ["Ga", 0.9984, 0.7516, 0.3693], ["Ga", 0.2547, 0.5038, 0.3673], ["Ga", 0.5021, 0.254, 0.3653], ["Ga", 0.7429, 0.9931, 0.3642], ["Ga", 0.4943, 0.7426, 0.3708], ["Ga", 0.757, 0.5118, 0.3686], ["Sb", 0.125, 0.125, 0.3201], ["Sb", 0.375, 0.375, 0.3201], ["Sb", 0.125, 0.625, 0.3201], ["Sb", 0.375, 0.875, 0.3201], ["Sb", 0.625, 0.125, 0.3201], ["Sb", 0.875, 0.375, 0.3201], ["Sb", 0.625, 0.625, 0.3201], ["Sb", 0.875, 0.875, 0.3201], ["Ga", 0.0, 0.0, 0.2744], ["Ga", 0.25, 0.25, 0.2744], ["Ga", 0.0, 0.5, 0.2744], ["Ga", 0.25, 0.75, 0.2744], ["Ga", 0.5, 0.0, 0.2744], ["Ga", 0.75, 0.25, 0.2744], ["Ga", 0.5, 0.5, 0.2744], ["Ga", 0.75, 0.75, 0.2744], ["Sb", 0.125, 0.375, 0.2286], ["Sb", 0.375, 0.125, 0.2286], ["Sb", 0.125, 0.875, 0.2286], ["Sb", 0.375, 0.625, 0.2286], ["Sb", 0.625, 0.375, 0.2286], ["Sb", 0.875, 0.125, 0.2286], ["Sb", 0.625, 0.875, 0.2286], ["Sb", 0.875, 0.625, 0.2286], ["Ga", 0.0, 0.25, 0.1829], ["Ga", 0.25, 0.0, 0.1829], ["Ga", 0.0, 0.75, 0.1829], ["Ga", 0.25, 0.5, 0.1829], ["Ga", 0.5, 0.25, 0.1829], ["Ga", 0.75, 0.0, 0.1829], ["Ga", 0.5, 0.75, 0.1829], ["Ga", 0.75, 0.5, 0.1829], ["Sb", 0.125, 0.125, 0.1372], ["Sb", 0.375, 0.375, 0.1372], ["Sb", 0.125, 0.625, 0.1372], ["Sb", 0.375, 0.875, 0.1372], ["Sb", 0.625, 0.125, 0.1372], ["Sb", 0.875, 0.375, 0.1372], ["Sb", 0.625, 0.625, 0.1372], ["Sb", 0.875, 0.875, 0.1372], ["Ga", 0.9949, 0.0073, 0.0957], ["Ga", 0.2469, 0.2543, 0.0908], ["Ga", 0.9943, 0.5066, 0.0939], ["Ga", 0.2418, 0.7587, 0.0881], ["Ga", 0.4937, 0.0057, 0.0911], ["Ga", 0.749, 0.2529, 0.0908], ["Ga", 0.4958, 0.5051, 0.0889], ["Ga", 0.7398, 0.7578, 0.0933], ["Sb", 0.1107, 0.3781, 0.0476], ["Sb", 0.3797, 0.1417, 0.0427], ["Sb", 0.1278, 0.9152, 0.0472], ["Sb", 0.3522, 0.6142, 0.0418], ["Sb", 0.6457, 0.3963, 0.0418], ["Sb", 0.8775, 0.1256, 0.0495], ["Sb", 0.6156, 0.8782, 0.0455], ["Sb", 0.8893, 0.6555, 0.0528], ["Ga", 0.0125, 0.2411, 0.9991], ["Ga", 0.2281, 0.0602, 0.9941], ["Ga", 0.9768, 0.8152, 0.0053], ["Ga", 0.2176, 0.4739, 0.991], ["Ga", 0.5035, 0.279, 0.0015], ["Ga", 0.7719, 0.9801, 0.0049], ["Ga", 0.5032, 0.7286, 0.0068], ["Ga", 0.8076, 0.5235, 0.0028], ["Si", 0.3563, 0.5373, 0.8676], ["Al", 0.973, 0.0171, 0.7879], ["Si", 0.6166, 0.7458, 0.6653], ["N", 0.6444, 0.1016, 0.6695], ["Al", 0.7489, 0.6243, 0.7063], ["Al", 0.7635, 0.262, 0.8556], ["N", 0.6219, 0.573, 0.8214], ["Al", 0.3821, 0.4153, 0.7802], ["O", 0.0521, 0.757, 0.5546], ["O", 0.0973, 0.7396, 0.9878], ["N", 0.8588, 0.8932, 0.8834], ["N", 0.8791, 0.3695, 0.7328], ["Si", 0.0617, 0.8185, 0.6514], ["Al", 0.9695, 0.2363, 0.7199], ["N", 0.09, 0.1354, 0.5743], ["N", 0.8161, 0.219, 0.8067], ["N", 0.9282, 0.8674, 0.4899], ["N", 0.8155, 0.734, 0.8217], ["Si", 0.8419, 0.9055, 0.5317], ["N", 0.0298, 0.5501, 0.7752], ["N", 0.7355, 0.827, 0.5119], ["N", 0.1095, 0.2814, 0.7067], ["O", 0.9001, 0.6309, 0.5152], ["Al", 0.3526, 0.9735, 0.7168], ["Si", 0.239, 0.326, 0.7214], ["N", 0.2696, 0.3811, 0.9493], ["N", 0.5343, 0.1797, 0.7358], ["N", 0.5759, 0.0404, 0.5925], ["N", 0.7679, 0.8469, 0.5872], ["Al", 0.8512, 0.804, 0.635], ["N", 0.4702, 0.2396, 0.5607], ["Si", 0.6758, 0.7737, 0.5522], ["Al", 0.2958, 0.8729, 0.614], ["Si", 0.9172, 0.4529, 0.8407], ["Si", 0.1021, 0.632, 0.8667], ["O", 0.4018, 0.522, 0.8205], ["N", 0.3727, 0.7417, 0.6057], ["N", 0.2786, 0.3927, 0.6791], ["Si", 0.4035, 0.4002, 0.6553], ["Al", 0.5242, 0.02, 0.7901], ["Si", 0.4583, 0.5841, 0.7037], ["Al", 0.7811, 0.4291, 0.9213], ["N", 0.6924, 0.2144, 0.5696], ["Al", 0.1262, 0.884, 0.7308], ["Al", 0.9658, 0.222, 0.8107], ["Al", 0.4865, 0.9641, 0.5565], ["Si", 0.214, 0.6571, 0.7021], ["N", 0.4897, 0.3012, 0.948], ["Al", 0.3289, 0.7543, 0.7709], ["Al", 0.5166, 0.921, 0.8688], ["O", 0.7162, 0.6537, 0.7553], ["Al", 0.9783, 0.5806, 0.6722], ["Al", 0.6313, 0.0605, 0.7229], ["Al", 0.0343, 0.1025, 0.9403], ["Al", 0.9351, 0.0969, 0.5679], ["N", 0.8901, 0.1423, 0.6897], ["Al", 0.2305, 0.4236, 0.5936], ["Al", 0.3228, 0.9839, 0.8105], ["N", 0.8217, 0.985, 0.812], ["Si", 0.375, 0.331, 0.9224], ["N", 0.4461, 0.0267, 0.8405], ["O", 0.2385, 0.0915, 0.833], ["N", 0.1489, 0.8663, 0.6157], ["N", 0.9302, 0.204, 0.9545], ["O", 0.9714, 0.5154, 0.5737], ["Al", 0.1746, 0.4521, 0.9122], ["Si", 0.6422, 0.5114, 0.5503], ["N", 0.3846, 0.042, 0.7659], ["N", 0.6134, 0.153, 0.4874], ["Si", 0.6108, 0.5187, 0.64], ["N", 0.9922, 0.9658, 0.9328], ["N", 0.4227, 0.861, 0.9021], ["Si", 0.8908, 0.5089, 0.5321], ["O", 0.3993, 0.4207, 0.8864], ["Al", 0.8808, 0.0402, 0.8628], ["N", 0.0078, 0.089, 0.8366], ["O", 0.1087, 0.3287, 0.9039], ["O", 0.8916, 0.5879, 0.7167], ["N", 0.3725, 0.4632, 0.611], ["N", 0.2685, 0.849, 0.8052], ["N", 0.5878, 0.6564, 0.627], ["Si", 0.9447, 0.0491, 0.6564], ["O", 0.65, 0.3487, 0.7823], ["Al", 0.9786, 0.5752, 0.9268], ["N", 0.7876, 0.0398, 0.5383], ["N", 0.951, 0.4367, 0.6557], ["Al", 0.3037, 0.9639, 0.5172], ["O", 0.6465, 0.8794, 0.8519], ["Si", 0.9171, 0.4954, 0.7548], ["Al", 0.4581, 0.3935, 0.5693], ["Al", 0.2191, 0.5799, 0.5299], ["N", 0.2737, 0.7448, 0.936], ["N", 0.2427, 0.4006, 0.7642], ["N", 0.5073, 0.4833, 0.6732], ["O", 0.7098, 0.3061, 0.7003], ["Si", 0.8118, 0.3977, 0.6755], ["O", 0.1591, 0.9882, 0.5237], ["O", 0.7956, 0.2446, 0.4989], ["N", 0.1947, 0.4463, 0.506], ["Si", 0.1907, 0.2366, 0.9228], ["Al", 0.9554, 0.6544, 0.8092], ["N", 0.4628, 0.5233, 0.7516], ["O", 0.2022, 0.9983, 0.7148], ["N", 0.7308, 0.5134, 0.6692], ["N", 0.9898, 0.1344, 0.5072], ["N", 0.2176, 0.5504, 0.8712], ["N", 0.9879, 0.546, 0.8699], ["O", 0.3455, 0.6383, 0.5309], ["Si", 0.7528, 0.0993, 0.795], ["O", 0.625, 0.1139, 0.8105], ["Al", 0.0901, 0.8979, 0.5662], ["Al", 0.3745, 0.1683, 0.6657], ["Si", 0.4066, 0.1765, 0.7546], ["N", 0.8634, 0.5143, 0.9526], ["N", 0.8461, 0.8558, 0.9797], ["Al", 0.5282, 0.8062, 0.7424], ["N", 0.0567, 0.7117, 0.91], ["O", 0.729, 0.2894, 0.9383], ["N", 0.3455, 0.9255, 0.5677], ["Si", 0.7186, 0.1547, 0.5234], ["O", 0.9562, 0.9485, 0.5611], ["N", 0.3341, 0.6272, 0.6791], ["N", 0.1357, 0.9166, 0.8657], ["N", 0.3086, 0.2032, 0.7194], ["O", 0.1274, 0.1261, 0.8991], ["O", 0.1177, 0.5544, 0.689], ["O", 0.6677, 0.6423, 0.5501], ["N", 0.5136, 0.6938, 0.9544], ["Si", 0.5048, 0.5897, 0.7933], ["N", 0.1245, 0.6497, 0.4892], ["Si", 0.4085, 0.7332, 0.9211], ["Al", 0.581, 0.242, 0.6884], ["O", 0.2496, 0.1751, 0.6416], ["O", 0.7446, 0.1229, 0.7476], ["O", 0.3843, 0.8375, 0.7317], ["N", 0.4152, 0.2588, 0.8007], ["Al", 0.6588, 0.4516, 0.8526], ["Al", 0.7356, 0.0033, 0.5908], ["Al", 0.5413, 0.0025, 0.6469], ["N", 0.1865, 0.5728, 0.5896], ["N", 0.2362, 0.654, 0.7525], ["Al", 0.1176, 0.3973, 0.6682], ["Si", 0.1515, 0.6903, 0.9484], ["Si", 0.1274, 0.0559, 0.8581], ["N", 0.6118, 0.3023, 0.8598], ["Si", 0.1203, 0.1245, 0.5255], ["Si", 0.8558, 0.9373, 0.9374], ["N", 0.7705, 0.4548, 0.5451], ["O", 0.2558, 0.9878, 0.9492], ["Al", 0.1694, 0.5289, 0.7655], ["N", 0.0598, 0.9018, 0.7789], ["N", 0.5615, 0.8552, 0.6436], ["N", 0.2136, 0.2027, 0.502], ["O", 0.9562, 0.4201, 0.5019], ["N", 0.7651, 0.0414, 0.9522], ["Si", 0.2664, 0.3308, 0.5121], ["Al", 0.3783, 0.769, 0.5452], ["Si", 0.5665, 0.1791, 0.5848], ["N", 0.3845, 0.3093, 0.4823], ["Al", 0.753, 0.2901, 0.7534], ["N", 0.6143, 0.4425, 0.5966], ["Si", 0.8073, 0.1702, 0.9354], ["N", 0.123, 0.5492, 0.9513], ["O", 0.7875, 0.3122, 0.635], ["N", 0.1436, 0.1772, 0.9706], ["N", 0.1193, 0.3346, 0.6154], ["N", 0.8507, 0.0766, 0.6167], ["N", 0.5935, 0.9368, 0.7519], ["Al", 0.0505, 0.6408, 0.589], ["Al", 0.9292, 0.2784, 0.5145], ["Al", 0.4669, 0.1933, 0.5089], ["O", 0.7528, 0.7482, 0.6732], ["Al", 0.5989, 0.3265, 0.9141], ["O", 0.4723, 0.7216, 0.7864], ["Si", 0.7765, 0.8595, 0.8405], ["O", 0.3035, 0.3488, 0.5579], ["Al", 0.0022, 0.7292, 0.5052], ["Al", 0.3627, 0.1695, 0.8487], ["N", 0.8126, 0.1514, 0.8858], ["N", 0.8462, 0.5282, 0.8008], ["Si", 0.7407, 0.627, 0.8011], ["N", 0.6385, 0.4769, 0.9106], ["N", 0.0712, 0.1025, 0.6521], ["Al", 0.7797, 0.1684, 0.6551], ["N", 0.8081, 0.4065, 0.8674], ["N", 0.9502, 0.9045, 0.6603], ["Al", 0.5696, 0.2579, 0.8086], ["O", 0.9136, 0.2913, 0.5686], ["Si", 0.1358, 0.8433, 0.8179], ["Al", 0.3207, 0.6068, 0.6218], ["O", 0.9942, 0.1513, 0.7643], ["Si", 0.5099, 0.7632, 0.6082], ["N", 0.5294, 0.4647, 0.5259], ["N", 0.4365, 0.6307, 0.8882], ["Al", 0.7434, 0.3486, 0.5841], ["N", 0.5383, 0.8137, 0.5597], ["O", 0.9916, 0.3553, 0.8231], ["N", 0.9794, 0.7, 0.6356], ["N", 0.1352, 0.7763, 0.6935], ["N", 0.4381, 0.0366, 0.5082], ["O", 0.313, 0.8289, 0.4986], ["Al", 0.9804, 0.3863, 0.6028], ["Al", 0.1719, 0.1343, 0.6913], ["N", 0.4044, 0.0205, 0.6686], ["N", 0.5571, 0.6932, 0.7068], ["Al", 0.5488, 0.5867, 0.9197], ["Si", 0.1311, 0.1864, 0.618], ["Al", 0.28, 0.8886, 0.9161], ["Al", 0.0167, 0.8572, 0.8953], ["N", 0.0772, 0.7227, 0.83], ["N", 0.4738, 0.2725, 0.6516], ["N", 0.3171, 0.2221, 0.8984]]}, "structure_after_r2scan": {"lattice_angstrom": [[12.272, 0.0, 0.0], [0.0, 12.272, 0.0], [0.0, 0.0, 33.547]], "sites_fractional": [["Ga", 0.9825, 0.9955, 0.4635], ["Ga", 0.2816, 0.2262, 0.4441], ["Ga", 0.1061, 0.4824, 0.4706], ["Ga", 0.2433, 0.7304, 0.4596], ["Ga", 0.5404, 0.0156, 0.4605], ["Ga", 0.7186, 0.222, 0.4482], ["Ga", 0.4823, 0.4335, 0.4727], ["Ga", 0.8019, 0.7787, 0.46], ["Sb", 0.1406, 0.3616, 0.4079], ["Sb", 0.4018, 0.1002, 0.4034], ["Sb", 0.1285, 0.8813, 0.4155], ["Sb", 0.3827, 0.6052, 0.4201], ["Sb", 0.6223, 0.3823, 0.4127], ["Sb", 0.8675, 0.1097, 0.4093], ["Sb", 0.6385, 0.8676, 0.4153], ["Sb", 0.8919, 0.6171, 0.4163], ["Ga", 0.9952, 0.2456, 0.3666], ["Ga", 0.2475, 0.9937, 0.3646], ["Ga", 0.9996, 0.7516, 0.3685], ["Ga", 0.2566, 0.5047, 0.3663], ["Ga", 0.5051, 0.2551, 0.3647], ["Ga", 0.7421, 0.9919, 0.3636], ["Ga", 0.4967, 0.7425, 0.3704], ["Ga", 0.7573, 0.5109, 0.3677], ["Sb", 0.125, 0.125, 0.3201], ["Sb", 0.375, 0.375, 0.3201], ["Sb", 0.125, 0.625, 0.3201], ["Sb", 0.375, 0.875, 0.3201], ["Sb", 0.625, 0.125, 0.3201], ["Sb", 0.875, 0.375, 0.3201], ["Sb", 0.625, 0.625, 0.3201], ["Sb", 0.875, 0.875, 0.3201], ["Ga", 0.0, 0.0, 0.2744], ["Ga", 0.25, 0.25, 0.2744], ["Ga", 0.0, 0.5, 0.2744], ["Ga", 0.25, 0.75, 0.2744], ["Ga", 0.5, 0.0, 0.2744], ["Ga", 0.75, 0.25, 0.2744], ["Ga", 0.5, 0.5, 0.2744], ["Ga", 0.75, 0.75, 0.2744], ["Sb", 0.125, 0.375, 0.2286], ["Sb", 0.375, 0.125, 0.2286], ["Sb", 0.125, 0.875, 0.2286], ["Sb", 0.375, 0.625, 0.2286], ["Sb", 0.625, 0.375, 0.2286], ["Sb", 0.875, 0.125, 0.2286], ["Sb", 0.625, 0.875, 0.2286], ["Sb", 0.875, 0.625, 0.2286], ["Ga", 0.0, 0.25, 0.1829], ["Ga", 0.25, 0.0, 0.1829], ["Ga", 0.0, 0.75, 0.1829], ["Ga", 0.25, 0.5, 0.1829], ["Ga", 0.5, 0.25, 0.1829], ["Ga", 0.75, 0.0, 0.1829], ["Ga", 0.5, 0.75, 0.1829], ["Ga", 0.75, 0.5, 0.1829], ["Sb", 0.125, 0.125, 0.1372], ["Sb", 0.375, 0.375, 0.1372], ["Sb", 0.125, 0.625, 0.1372], ["Sb", 0.375, 0.875, 0.1372], ["Sb", 0.625, 0.125, 0.1372], ["Sb", 0.875, 0.375, 0.1372], ["Sb", 0.625, 0.625, 0.1372], ["Sb", 0.875, 0.875, 0.1372], ["Ga", 0.9978, 0.0048, 0.0947], ["Ga", 0.2481, 0.2528, 0.0908], ["Ga", 0.9989, 0.5016, 0.0928], ["Ga", 0.2434, 0.7566, 0.0882], ["Ga", 0.4981, 0.0011, 0.0906], ["Ga", 0.7526, 0.2494, 0.0897], ["Ga", 0.4986, 0.5016, 0.0887], ["Ga", 0.7428, 0.754, 0.0923], ["Sb", 0.1103, 0.3688, 0.0443], ["Sb", 0.3842, 0.1408, 0.0429], ["Sb", 0.1298, 0.9093, 0.0455], ["Sb", 0.3494, 0.605, 0.0413], ["Sb", 0.6508, 0.3945, 0.0388], ["Sb", 0.8764, 0.1165, 0.0463], ["Sb", 0.6161, 0.8699, 0.0427], ["Sb", 0.8935, 0.65, 0.051], ["Ga", 0.0158, 0.2273, 0.9952], ["Ga", 0.2357, 0.0566, 0.9955], ["Ga", 0.9833, 0.8019, 0.0031], ["Ga", 0.2268, 0.4621, 0.9892], ["Ga", 0.5116, 0.2714, 0.9994], ["Ga", 0.7746, 0.9636, 0.0016], ["Ga", 0.5073, 0.7096, 0.0067], ["Ga", 0.818, 0.5162, 0.9995], ["Si", 0.3683, 0.518, 0.8647], ["Al", 0.9784, 0.0003, 0.7841], ["Si", 0.6263, 0.7267, 0.6622], ["N", 0.6567, 0.0771, 0.6658], ["Al", 0.7569, 0.6084, 0.7038], ["Al", 0.7723, 0.2462, 0.852], ["N", 0.6319, 0.5522, 0.8178], ["Al", 0.3945, 0.3932, 0.7766], ["O", 0.0637, 0.7447, 0.5523], ["O", 0.1042, 0.7322, 0.9826], ["N", 0.8663, 0.8759, 0.8803], ["N", 0.8839, 0.3535, 0.7275], ["Si", 0.0742, 0.8051, 0.648], ["Al", 0.9811, 0.22, 0.7166], ["N", 0.0947, 0.1276, 0.5705], ["N", 0.8201, 0.2022, 0.8022], ["N", 0.9356, 0.8544, 0.4882], ["N", 0.8254, 0.7154, 0.8188], ["Si", 0.8492, 0.8948, 0.5308], ["N", 0.0408, 0.5255, 0.7706], ["N", 0.7419, 0.8192, 0.5098], ["N", 0.1201, 0.2669, 0.7027], ["O", 0.9126, 0.6177, 0.5122], ["Al", 0.3589, 0.9505, 0.7123], ["Si", 0.2523, 0.3065, 0.7155], ["N", 0.2845, 0.3728, 0.9474], ["N", 0.5362, 0.153, 0.7271], ["N", 0.5771, 0.0337, 0.5908], ["N", 0.7778, 0.8395, 0.5848], ["Al", 0.8612, 0.7932, 0.6326], ["N", 0.4827, 0.2398, 0.5567], ["Si", 0.6851, 0.7662, 0.5507], ["Al", 0.3107, 0.8726, 0.6149], ["Si", 0.9269, 0.4359, 0.8379], ["Si", 0.1134, 0.6147, 0.8625], ["O", 0.4133, 0.5009, 0.8172], ["N", 0.3807, 0.7329, 0.6044], ["N", 0.2943, 0.3691, 0.6726], ["Si", 0.4142, 0.3809, 0.6474], ["Al", 0.5304, 0.9943, 0.7874], ["Si", 0.4681, 0.5599, 0.6997], ["Al", 0.7922, 0.4108, 0.919], ["N", 0.6944, 0.201, 0.5702], ["Al", 0.1323, 0.8658, 0.7266], ["Al", 0.9707, 0.205, 0.8068], ["Al", 0.4946, 0.9558, 0.5543], ["Si", 0.2263, 0.6379, 0.6981], ["N", 0.499, 0.2803, 0.9448], ["Al", 0.336, 0.7339, 0.767], ["Al", 0.527, 0.9008, 0.8673], ["O", 0.7245, 0.6365, 0.7528], ["Al", 0.9894, 0.5699, 0.67], ["Al", 0.6396, 0.0372, 0.7192], ["Al", 0.0432, 0.0838, 0.938], ["Al", 0.9423, 0.0828, 0.5648], ["N", 0.901, 0.1268, 0.6873], ["Al", 0.2365, 0.4053, 0.5896], ["Al", 0.3272, 0.9635, 0.807], ["N", 0.8284, 0.9666, 0.8088], ["Si", 0.3837, 0.3139, 0.9202], ["N", 0.4515, 0.001, 0.8375], ["O", 0.2444, 0.0723, 0.8293], ["N", 0.1617, 0.8566, 0.6132], ["N", 0.939, 0.1868, 0.9494], ["O", 0.9828, 0.5031, 0.5712], ["Al", 0.1876, 0.4364, 0.9104], ["Si", 0.6591, 0.5042, 0.5471], ["N", 0.3918, 0.0196, 0.7619], ["N", 0.6213, 0.1428, 0.4856], ["Si", 0.6225, 0.5022, 0.6368], ["N", 0.0004, 0.9481, 0.9293], ["N", 0.4464, 0.8409, 0.9052], ["Si", 0.9044, 0.4963, 0.5293], ["O", 0.411, 0.4011, 0.8832], ["Al", 0.8882, 0.0218, 0.8595], ["N", 0.0122, 0.0754, 0.8325], ["O", 0.1227, 0.3131, 0.9005], ["O", 0.9007, 0.5732, 0.7141], ["N", 0.3841, 0.4465, 0.6032], ["N", 0.2701, 0.8315, 0.7986], ["N", 0.5945, 0.6389, 0.6241], ["Si", 0.9553, 0.0362, 0.6533], ["O", 0.6499, 0.3217, 0.7743], ["Al", 0.9907, 0.56, 0.9233], ["N", 0.7958, 0.0305, 0.5368], ["N", 0.96, 0.4275, 0.6536], ["Al", 0.3117, 0.9556, 0.5157], ["O", 0.6545, 0.8601, 0.8482], ["Si", 0.9255, 0.477, 0.751], ["Al", 0.4873, 0.3893, 0.5658], ["Al", 0.2317, 0.5706, 0.5289], ["N", 0.2886, 0.7286, 0.9363], ["N", 0.2575, 0.3803, 0.7583], ["N", 0.5174, 0.4579, 0.6682], ["O", 0.7194, 0.2795, 0.6944], ["Si", 0.8247, 0.3846, 0.6724], ["O", 0.1665, 0.9771, 0.5219], ["O", 0.8008, 0.2348, 0.4991], ["N", 0.213, 0.4354, 0.5069], ["Si", 0.1979, 0.2149, 0.9185], ["Al", 0.9659, 0.6329, 0.8047], ["N", 0.4743, 0.5015, 0.7477], ["O", 0.2095, 0.9799, 0.7105], ["N", 0.7389, 0.4968, 0.6672], ["N", 0.9951, 0.1215, 0.5039], ["N", 0.2298, 0.533, 0.8681], ["N", 0.9994, 0.5283, 0.8662], ["O", 0.3557, 0.6322, 0.5301], ["Si", 0.7583, 0.0801, 0.7918], ["O", 0.6288, 0.0941, 0.8058], ["Al", 0.1007, 0.886, 0.5641], ["Al", 0.3836, 0.1442, 0.6596], ["Si", 0.4145, 0.1533, 0.7499], ["N", 0.8745, 0.5, 0.949], ["N", 0.8523, 0.8396, 0.9766], ["Al", 0.5359, 0.7833, 0.7385], ["N", 0.0704, 0.696, 0.905], ["O", 0.7391, 0.271, 0.9346], ["N", 0.3544, 0.9162, 0.5659], ["Si", 0.7222, 0.1446, 0.5235], ["O", 0.9662, 0.9359, 0.5585], ["N", 0.3458, 0.6042, 0.6749], ["N", 0.1278, 0.8994, 0.8572], ["N", 0.3187, 0.1809, 0.7133], ["O", 0.1354, 0.1042, 0.8955], ["O", 0.13, 0.5367, 0.6843], ["O", 0.685, 0.6342, 0.5492], ["N", 0.5201, 0.6635, 0.9548], ["Si", 0.5149, 0.5686, 0.7895], ["N", 0.1354, 0.6367, 0.4873], ["Si", 0.4227, 0.709, 0.9203], ["Al", 0.5919, 0.2166, 0.6827], ["O", 0.2599, 0.1591, 0.6359], ["O", 0.7507, 0.1006, 0.7441], ["O", 0.393, 0.8149, 0.7271], ["N", 0.4238, 0.2355, 0.7961], ["Al", 0.6673, 0.4365, 0.8518], ["Al", 0.7405, 0.9993, 0.5895], ["Al", 0.5495, 0.9829, 0.6431], ["N", 0.1973, 0.5588, 0.5877], ["N", 0.2477, 0.6309, 0.7481], ["Al", 0.1221, 0.3837, 0.6651], ["Si", 0.1613, 0.6768, 0.9452], ["Si", 0.1306, 0.0372, 0.8535], ["N", 0.6217, 0.2862, 0.856], ["Si", 0.1263, 0.1133, 0.5219], ["Si", 0.8638, 0.9198, 0.9347], ["N", 0.7835, 0.4436, 0.5415], ["O", 0.2811, 0.9838, 0.9519], ["Al", 0.1808, 0.5067, 0.7616], ["N", 0.0609, 0.8828, 0.7733], ["N", 0.5733, 0.8375, 0.6415], ["N", 0.2168, 0.1897, 0.4962], ["O", 0.9707, 0.4064, 0.4996], ["N", 0.7734, 0.0248, 0.9483], ["Si", 0.2724, 0.3121, 0.5129], ["Al", 0.3834, 0.7635, 0.5448], ["Si", 0.5627, 0.1788, 0.5888], ["N", 0.3912, 0.301, 0.4819], ["Al", 0.7591, 0.2671, 0.7483], ["N", 0.6287, 0.4305, 0.5927], ["Si", 0.8157, 0.1519, 0.9312], ["N", 0.1332, 0.5361, 0.9481], ["O", 0.8047, 0.3008, 0.6318], ["N", 0.1507, 0.1635, 0.9666], ["N", 0.1224, 0.322, 0.6139], ["N", 0.8615, 0.0656, 0.6143], ["N", 0.5999, 0.9146, 0.7481], ["Al", 0.0619, 0.6284, 0.5866], ["Al", 0.9371, 0.2654, 0.5122], ["Al", 0.4763, 0.1851, 0.507], ["O", 0.7624, 0.7311, 0.6702], ["Al", 0.6086, 0.3068, 0.9112], ["O", 0.4798, 0.6999, 0.7826], ["Si", 0.7854, 0.8405, 0.8378], ["O", 0.2831, 0.3012, 0.5599], ["Al", 0.0125, 0.7176, 0.503], ["Al", 0.3682, 0.1487, 0.8456], ["N", 0.8181, 0.1334, 0.8814], ["N", 0.8567, 0.5106, 0.7972], ["Si", 0.7503, 0.6091, 0.7983], ["N", 0.649, 0.4564, 0.9082], ["N", 0.0814, 0.0892, 0.6479], ["Al", 0.7904, 0.1562, 0.6534], ["N", 0.817, 0.3903, 0.8642], ["N", 0.9621, 0.8913, 0.6577], ["Al", 0.5772, 0.2396, 0.8061], ["O", 0.9173, 0.2829, 0.5661], ["Si", 0.1371, 0.825, 0.8125], ["Al", 0.3317, 0.5933, 0.6172], ["O", 0.0022, 0.1358, 0.7608], ["Si", 0.5182, 0.7491, 0.6058], ["N", 0.5453, 0.4634, 0.5221], ["N", 0.4494, 0.6111, 0.8856], ["Al", 0.7603, 0.3323, 0.5797], ["N", 0.5475, 0.8033, 0.5581], ["O", 0.9978, 0.3372, 0.8193], ["N", 0.9899, 0.6878, 0.6326], ["N", 0.1483, 0.7577, 0.6895], ["N", 0.445, 0.0284, 0.5062], ["O", 0.3198, 0.8205, 0.4971], ["Al", 0.9856, 0.3746, 0.6009], ["Al", 0.1824, 0.1161, 0.6868], ["N", 0.4033, 0.9913, 0.6608], ["N", 0.5683, 0.6696, 0.7032], ["Al", 0.5567, 0.5611, 0.9196], ["Si", 0.1396, 0.1757, 0.6139], ["Al", 0.3166, 0.874, 0.9273], ["Al", 0.0254, 0.8405, 0.8917], ["N", 0.0892, 0.6988, 0.8236], ["N", 0.494, 0.2405, 0.6401], ["N", 0.3249, 0.2061, 0.895]]}, "definitions": "The barrier for holes is the channel's valence edge less the insulator's, and that for electrons is the insulator's conduction edge less the channel's. By our own rule, the glass's valence edge passes over one filled level for every 20 anions, which in oxides usually puts it 0.2 to 0.7 eV under the highest, and with nitrogen can put it further. Its conduction edge passes over up to as many empty levels that are spread over fewer than ten atoms.", "run_times": ["r²SCAN and HSE06 on the channel's crystal in our DFT code (8 atoms): 64 s on 16 vCPUs (AMD EPYC).", "melt, quench and vibrations of the glass with PET-MAD, 6 runs (131 atoms): 1,250 to 4,583 s each on 4 vCPUs (AMD EPYC, Intel Xeon).", "r²SCAN relaxation of the glass in our DFT code, 6 runs (131 atoms): 103 to 404 s each on 16 vCPUs (AMD EPYC, Intel Xeon).", "levels of the glass in our DFT code, once with HSE06 and twice with dielectric-dependent PBE0, 6 runs (131 atoms): 139 to 274 s each on 16 vCPUs (AMD EPYC).", "melt and quench of the insulator on the channel with PET-MAD, 10 runs (300 atoms): 1,327 to 4,661 s each on 16 vCPUs (AMD EPYC).", "r²SCAN relaxation of the stack in our DFT code, 10 runs (300 atoms): 220 to 861 s each on 16 vCPUs (AMD EPYC, Intel Xeon)."]}